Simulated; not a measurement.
{"formula": "In5BrCl4", "space_group": "I4/m", "property": "Bader charges", "method": {"name": "r²SCAN+rVV10, with Bader's analysis of the density", "program": "our DFT code", "known_error": "In our tests on over 100 crystals, our DFT code's and VASP's mean charges of an element differed by 0.01 e in the median, and by about 0.3 e at most, in perchlorates, where our DFT code's match a calculation with all the electrons."}, "notes": ["A Bader charge is not an oxidation state: in a salt it's usually smaller, and in an alloy it also counts how the atoms share the space.", "Our own script averages the atoms' charges, and gives any maximum of the density on a bond between two like atoms of a non-metal or metalloid to those atoms.", "The remaining notes are on the crystal's structure and ground state.", "The gap of a halide in r²SCAN+rVV10 is typically 25 to 35% too narrow, by our tests."], "structure": {"cell": {"a": 10.121, "c": 6.221}, "sites": [["In", "2a", 0, 0, 0], ["In", "8h", 0.1807, 0.4014, 0], ["Br", "2b", 0, 0, 0.5], ["Cl", "8h", 0.1381, 0.7276, 0]], "relaxed_in": "r²SCAN+rVV10", "starting_structure": "a calculated one from the Alexandria database"}, "values": {"mean_charges_e": {"In": 0.76, "Br": -0.71, "Cl": -0.77}, "mean_basin_volumes_Å3": {"In": 30.8, "Br": 38.5, "Cl": 31.6}}, "ground_state": {"method": "r²SCAN+rVV10", "program": "our DFT code", "energy_above_hull_meV_per_atom": 85, "magnetic_order": "none"}, "run_times": {"this_property": ["Our DFT code, r²SCAN+rVV10 single point with Bader charges (10 atoms, 160 k-points): 46 s on 4 vCPUs (Intel Xeon)."]}}